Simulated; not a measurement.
{"formula": "SrCaVF6", "space_group": "P-31c", "property": "refractive index and optical absorption", "method": {"name": "r²SCAN+U by independent particles, moved to HSE06's gap, without excitons, local fields, phonons or spin–orbit coupling", "program": "dft", "known_error": "We have no test on magnets, and in our tests on 54 other crystals with direct gaps over 1.2 eV, it missed the refractive index measured below the gap by 3% on average."}, "notes": ["In a magnet one shift for all transitions is crude, and those within an ion's own shell, which colour many such crystals, are missing.", "The onsets share the error of HSE06's gap. In our tests on 44 magnetic insulators of 3d metals, HSE06 missed the measured gap, mostly an edge of absorption, by 0.7 eV on average, and was usually too wide.", "The remaining notes are on the crystal's structure and ground state.", "In our tests on five chlorides and bromides, the gap in r²SCAN with a U was up to 1.5 eV too narrow. We have tested no fluoride, whose gap may be several eV too narrow.", "r²SCAN+U can choose the wrong magnetic order, or give one to a crystal that really has none."], "caution": "The crystal's structure or ground state is in some doubt; see the notes after the results.", "structure": {"cell": {"a": 5.668, "c": 10.229}, "sites": [["Sr", "2b", 0, 0, 0], ["Ca", "2c", "1/3", "2/3", 0.25], ["V", "2d", "2/3", "1/3", 0.25], ["F", "12i", 0.0212, 0.3603, 0.6385]], "relaxed_in": "r²SCAN+U (U = 1 eV on V)", "starting_structure": "a calculated one from the Alexandria database"}, "values": {"refractive_index_at_long_wavelengths": 1.45, "electronic_permittivity": 2.11, "refractive_index_at_589_nm": 1.46, "refractive_index_at_589_nm_by_polarisation": {"across c": 1.47, "along c": 1.45}, "birefringence_at_long_wavelengths": 0.021, "birefringence_at_589_nm": 0.022, "abbe_number": 78, "onset_of_direct_absorption_at_1_per_μm_eV": 5.74, "onset_above_band_gap_eV": 2.33, "onset_of_direct_absorption_at_10_per_μm_eV": 9.34, "direct_absorption_at_589_nm_per_μm": 0, "efficiency_of_an_ideal_solar_cell_0.5_μm_thick_by_direct_absorption_percent": 0.0}, "ground_state": {"method": "r²SCAN+U", "program": "dft", "energy_above_hull_meV_per_atom": 74, "magnetic_order": "ferromagnetic", "kind_of_order_is_decided_in_this_method": false}, "notes_on_the_results": {"notes": ["Every transition is moved up by 0.99 eV, which makes the least direct gap 3.42 eV, as in HSE06. That is also its band gap, to within 0.02 eV.", "The transition across r²SCAN+U's least direct gap, at Γ, is forbidden or nearly so: its Kane energy 2|p|²/m is under 0.01 eV. No transition at that point up to 3.0 eV higher has a mean Kane energy of 1 eV.", "Direct absorption that is under 1 per μm, but can still matter in a thick piece, begins at the least direct gap of 3.42 eV.", "Some polarisation reaches 1 per μm at 5.74 eV, and at 5.89 eV all of them do, a spread of 0.15 eV. By axis, it is first reached at 5.74 eV across c and 5.89 eV along c.", "Up to 10 eV, the mean ε₂, smoothed by 0.1 eV, has a peak of 0.31 at 6.1 eV.", "The remaining notes are on the crystal's structure and ground state.", "The magnetic order is undecided, since the lowest states are too close to rank with confidence.", "The gap depends on the order: in r²SCAN+U and on the same k-points, another state, with opposed spins and no net moment, has a gap that is 0.11 eV wider."]}, "run_times": {"this_property": ["HSE06 single point (18 atoms, 32 k-points, spin-polarised): 22 s on 16 vCPUs (AMD EPYC).", "r²SCAN+U single point with independent-particle optics (18 atoms, 196 k-points, 167 bands, k·p interpolation between the k-points, spin-polarised): 47 s on 16 vCPUs (AMD EPYC).", "r²SCAN+U single point with independent-particle optics (18 atoms, 196 k-points, 1 k-point for the optics, 57 empty bands, spin-polarised): 23 s on 16 vCPUs (AMD EPYC).", "Together these used 25 vCPU-minutes."]}}